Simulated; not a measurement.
{"material": "amorphous SiO₂/largely crystalline HfO₂ with an oxide layer of 75% Sr and 25% Eu", "family": "dipole layers between amorphous silica and largely crystalline hafnia", "design": {"dopant": "Eu", "codopant": "Sr", "share": 75}, "added_cations_1e14_per_cm2": {"Eu": 1.81, "Sr": 5.44}, "method": "Learned potentials made this structure. NEP89 quenched the two films, and PET-MAD relaxed them, and then, with every mass set to 25 u, melted the middle of the stack at 5000 K, held it at 3200 K for 4.5 ps, cooled it to 1400 K in 9 ps and then to 100 K, and relaxed it. r²SCAN in VASP at 420 eV (PAW, Γ point, dipole correction) then relaxed it for up to 12 steps, towards 0.12 eV/Å. Atoms tagged 0 stayed where the potentials put them, and those tagged 2 moved as one body. A threshold shift is the vacuum step of a blank, which is the same stack with a layer of HfO₂, less this stack's. The learned potential is poor for open 4f shells, so it melted Y in place of Eu, and only the DFT relaxation tells the two apart. There Eu is trivalent, with its 4f electrons held in the core, so their levels are left out of the gap. Our DFT code has no PAW file of Eu, Gd or Yb with 4f in the core, so VASP calculated these cells. The undoped ones are our DFT code's.", "check_against_measurements": "This method missed its check: for six elements, differences between mean shifts were 0.32 V off, where 0.25 was allowed and predicting no change gives 0.44. That supports a large change's direction, and not its size. The other quantities are unchecked. No measured shift was compared for Eu. Measured with Sr alone, in other stacks: the most negative of five caps of unknown dose (Kirsch et al., Applied Physics Letters, 2008), whose shifts were 0.25 to 0.6 V in size (Sivasubramani et al., VLSI Symposium 2007).", "limits": "There is no silicon channel, gate metal or fixed charge, and the layer was put at the interface by hand. The potentials have no explicit long-range electrostatics. PET-MAD's energies favour large dipoles more than r²SCAN's do, so it probably exaggerates differences between layers. The slab's free faces can set its gap. The melt's height is fixed by an assumed volume for each oxide, which the added thickness mostly repeats.", "note": "This is one small glass. Its step scatters from glass to glass by 0.6 to 1.2 V, depending on the layer, so only the mean of many is a prediction. A state's shares are of its weight inside VASP's PAW spheres, and another division would give other shares.", "zero_of_the_shifts": "The blank only adds HfO₂ to HfO₂, which should shift nothing, yet its vacuum step lies 0.26 ± 0.05 V from that of the stack with no layer, for an unknown cause. So the zero of these shifts is unsure by about that much, and those from the blank were mostly more negative than the measured ones.", "threshold_shift_of_all_cells_V": {"mean": -1.008, "standard_error": 0.083, "cells": 128, "mean_from_the_stack_with_no_layer": -0.743}, "r2SCAN": {"vacuum_step_hafnia_less_silica_eV": -0.619, "slab_gap_eV": 3.907, "highest_filled_state_shares": {"O": 0.89, "Si": 0.0, "Hf": 0.04, "Eu": 0.06, "Sr": 0.01}, "lowest_empty_state_shares": {"O": 0.25, "Si": 0.03, "Hf": 0.28, "Eu": 0.37, "Sr": 0.06}, "threshold_shift_V": -0.999, "largest_force_left_eV_per_angstrom": 0.091, "dopants": {"Eu": {"effective_coordination_number": 4.95, "oxygen_bond_angstrom": 2.283, "share_of_its_oxygens_on_Si": 0.4, "share_of_its_oxygens_on_Hf": 0.6}, "Sr": {"effective_coordination_number": 5.23, "oxygen_bond_angstrom": 2.506, "share_of_its_oxygens_on_Si": 0.23, "share_of_its_oxygens_on_Hf": 0.77}}, "Si_O_Si_bridges": 45, "oxygens_on_one_Si": 6, "O_O_bonds": 0}, "structure_from_the_learned_potentials": {"cell_angstrom": [10.5, 10.5, 29.0], "elements": "O O O O Si O Si O O O O O Si O O Si Si Si O Si Si O O O Si O Si O O Si O O O Si O O O O O Si Si O O Si O O O O O Si Si O O O O O O Si Si O Si O O O Si Si O O Si O O Si O O Hf Hf O O O O O O O O O Hf Hf O Hf O Hf Hf Hf Hf O O Hf O Hf O O O O O O O O Hf Hf O Hf Hf Hf O O O Hf O O O O O O Hf O Hf O O O O O O Hf Hf O O O Hf O O O O Hf Hf O Eu Sr Eu O Sr O O O O Sr O O O Sr Sr Sr", "tags": "10110000110111101011100100001110110111110001000101110100000011100101001011211212112221121211122221221211121222221122222121121111121221211112221211111111111111111", "positions_angstrom": [[4.336, 7.279, 10.583], [8.443, 6.073, 7.724], [6.452, 3.33, 11.495], [6.758, 8.196, 11.599], [9.724, 2.888, 8.205], [2.887, 0.908, 7.909], [4.263, 3.494, 6.877], [10.034, 6.24, 5.714], [0.964, 9.031, 9.938], [2.861, 10.24, 11.437], [4.219, 4.968, 6.21], [9.622, 6.223, 10.523], [3.305, 1.944, 9.196], [5.071, 4.995, 9.678], [0.541, 4.156, 11.421], [7.697, 0.242, 5.735], [4.198, 0.654, 11.623], [8.454, 5.959, 6.09], [8.297, 10.418, 11.243], [2.116, 4.075, 11.061], [6.306, 4.743, 10.652], [3.634, 6.554, 8.072], [2.22, 6.694, 5.908], [0.329, 0.629, 11.298], [1.938, 1.7, 6.823], [7.77, 4.581, 5.5], [6.352, 8.117, 5.994], [4.83, 7.526, 5.85], [7.596, 4.854, 9.748], [6.832, 9.749, 11.113], [8.878, 2.182, 12.094], [3.028, 2.708, 6.121], [8.912, 8.838, 8.953], [8.956, 5.518, 9.189], [8.655, 2.882, 7.017], [9.287, 1.855, 9.459], [6.032, 5.736, 11.921], [3.074, 4.29, 12.363], [2.256, 2.636, 10.254], [9.339, 1.158, 10.945], [7.491, 9.409, 8.378], [9.236, 10.458, 5.291], [0.541, 7.594, 7.808], [1.27, 9.786, 11.342], [6.641, 9.567, 5.262], [3.904, 3.24, 8.469], [10.012, 4.357, 8.84], [6.497, 9.847, 9.552], [6.643, 8.289, 7.577], [3.846, 6.067, 9.586], [7.812, 3.283, 12.534], [4.696, 7.576, 13.189], [7.672, 0.173, 7.369], [1.101, 8.934, 12.657], [0.144, 10.117, 7.576], [0.609, 8.67, 5.407], [5.844, 3.1, 6.706], [0.024, 8.908, 8.656], [0.727, 7.261, 6.208], [7.322, 1.73, 5.182], [10.019, 5.34, 11.923], [3.957, 1.548, 12.946], [2.482, 5.366, 10.096], [1.306, 0.767, 5.651], [0.179, 10.134, 5.946], [5.421, 7.262, 11.828], [0.671, 2.4, 7.624], [8.585, 4.684, 12.394], [3.73, 6.478, 6.474], [7.495, 7.1, 5.448], [4.434, 1.298, 10.152], [7.357, 3.101, 6.089], [7.259, 7.088, 18.833], [0.014, 10.343, 15.391], [7.326, 7.226, 23.389], [5.842, 3.574, 19.613], [1.621, 9.483, 17.382], [8.474, 1.976, 23.817], [8.271, 7.835, 15.865], [8.8, 3.727, 22.004], [0.988, 3.944, 18.13], [10.037, 9.085, 20.177], [3.224, 5.472, 23.815], [0.826, 3.723, 21.812], [0.787, 8.975, 23.77], [2.437, 9.8, 19.262], [10.026, 8.617, 16.322], [8.475, 8.974, 23.818], [9.746, 3.708, 18.794], [6.074, 3.728, 21.805], [5.748, 0.418, 19.255], [4.766, 5.103, 16.832], [5.515, 7.261, 19.608], [7.326, 3.726, 23.391], [3.23, 8.979, 23.814], [6.033, 8.977, 23.759], [4.666, 8.978, 22.284], [0.172, 5.983, 13.215], [9.917, 8.976, 22.295], [3.229, 1.976, 23.813], [9.572, 9.968, 17.783], [3.545, 3.726, 21.996], [9.038, 4.612, 17.018], [3.629, 8.864, 15.489], [4.602, 9.036, 20.134], [3.55, 7.227, 22.004], [4.182, 3.62, 18.225], [4.665, 1.978, 22.284], [7.329, 0.225, 23.391], [0.785, 1.978, 23.772], [9.917, 1.977, 22.296], [2.079, 3.725, 23.394], [8.958, 0.351, 19.44], [7.187, 2.035, 19.48], [8.798, 7.229, 21.999], [6.029, 5.477, 23.761], [2.079, 7.226, 23.395], [6.076, 7.225, 21.803], [0.828, 7.229, 21.81], [6.6, 4.54, 18.018], [3.549, 0.229, 21.997], [4.624, 1.98, 20.174], [9.897, 7.089, 17.804], [2.084, 0.226, 23.396], [3.074, 5.84, 16.001], [7.89, 6.259, 17.174], [9.449, 1.985, 17.626], [3.917, 0.001, 18.256], [5.956, 1.069, 17.314], [0.781, 5.48, 23.763], [9.853, 2.118, 20.181], [8.471, 5.479, 23.814], [4.663, 5.476, 22.286], [2.765, 7.77, 16.8], [6.033, 1.979, 23.758], [4.516, 7.046, 17.847], [7.317, 9.796, 19.448], [0.565, 0.891, 17.058], [9.941, 5.416, 20.093], [8.802, 0.226, 22.005], [0.828, 0.225, 21.815], [6.077, 0.225, 21.805], [0.162, 7.266, 19.608], [9.913, 5.479, 22.29], [1.487, 0.992, 18.938], [3.963, 1.855, 16.918], [7.452, 2.682, 16.324], [4.84, 3.468, 13.381], [4.78, 3.466, 15.565], [5.941, 8.289, 15.066], [2.001, 1.758, 15.972], [6.294, 6.016, 15.901], [7.074, 3.027, 13.921], [4.942, 5.425, 20.192], [0.721, 4.998, 15.841], [2.027, 7.721, 19.071], [1.065, 7.462, 15.67], [5.628, 10.428, 11.963], [2.3, 3.089, 19.9], [2.301, 6.99, 13.369], [2.162, 10.487, 14.237]]}, "structure_after_r2SCAN": {"cell_angstrom": [10.5, 10.5, 29.0], "elements": "O O O O Si O Si O O O O O Si O O Si Si Si O Si Si O O O Si O Si O O Si O O O Si O O O O O Si Si O O Si O O O O O Si Si O O O O O O Si Si O Si O O O Si Si O O Si O O Si O O Hf Hf O O O O O O O O O Hf Hf O Hf O Hf Hf Hf Hf O O Hf O Hf O O O O O O O O Hf Hf O Hf Hf Hf O O O Hf O O O O O O Hf O Hf O O O O O O Hf Hf O O O Hf O O O O Hf Hf O Eu Sr Eu O Sr O O O O Sr O O O Sr Sr Sr", "tags": "10110000110111101011100100001110110111110001000101110100000011100101001011211212112221121211122221221211121222221122222121121111121221211112221211111111111111111", "positions_angstrom": [[4.275, 7.295, 10.566], [8.443, 6.073, 7.724], [6.425, 3.37, 11.478], [6.679, 8.231, 11.567], [9.724, 2.888, 8.205], [2.887, 0.908, 7.909], [4.263, 3.494, 6.877], [10.034, 6.24, 5.714], [0.925, 9.085, 9.959], [2.765, 10.316, 11.48], [4.219, 4.968, 6.21], [9.576, 6.277, 10.486], [3.262, 1.966, 9.201], [5.01, 5.003, 9.692], [0.442, 4.211, 11.398], [7.697, 0.242, 5.735], [4.113, 0.715, 11.691], [8.454, 5.959, 6.09], [8.214, 10.491, 11.25], [1.999, 4.13, 10.971], [6.267, 4.772, 10.64], [3.634, 6.554, 8.072], [2.22, 6.694, 5.908], [0.261, 0.768, 11.243], [1.938, 1.7, 6.823], [7.77, 4.581, 5.5], [6.352, 8.117, 5.994], [4.83, 7.526, 5.85], [7.558, 4.883, 9.734], [6.762, 9.791, 11.109], [8.795, 2.254, 12.123], [3.028, 2.708, 6.121], [8.908, 8.842, 8.95], [8.938, 5.514, 9.181], [8.655, 2.882, 7.017], [9.204, 1.907, 9.453], [5.963, 5.765, 11.916], [2.969, 4.34, 12.238], [2.155, 2.683, 10.18], [9.242, 1.245, 10.951], [7.491, 9.409, 8.378], [9.236, 10.458, 5.291], [0.541, 7.594, 7.808], [1.165, 9.904, 11.344], [6.641, 9.567, 5.262], [3.904, 3.24, 8.469], [10.012, 4.357, 8.84], [6.475, 9.876, 9.535], [6.643, 8.289, 7.577], [3.789, 6.077, 9.585], [7.741, 3.376, 12.559], [4.586, 7.638, 13.15], [7.672, 0.173, 7.369], [0.851, 9.179, 12.701], [0.144, 10.117, 7.576], [0.609, 8.67, 5.407], [5.844, 3.1, 6.706], [0.024, 8.908, 8.656], [0.727, 7.261, 6.208], [7.322, 1.73, 5.182], [9.96, 5.427, 11.901], [3.897, 1.64, 12.995], [2.38, 5.398, 9.992], [1.306, 0.767, 5.651], [0.179, 10.134, 5.946], [5.348, 7.292, 11.823], [0.671, 2.4, 7.624], [8.537, 4.77, 12.406], [3.73, 6.478, 6.474], [7.495, 7.1, 5.448], [4.357, 1.351, 10.214], [7.357, 3.101, 6.089], [6.552, 7.958, 18.751], [-0.564, 11.041, 15.288], [6.702, 8.068, 23.31], [5.247, 4.401, 19.546], [1.289, 10.294, 17.063], [7.85, 2.818, 23.737], [7.744, 8.614, 15.804], [8.176, 4.569, 21.924], [0.411, 4.748, 18.073], [9.409, 9.899, 20.14], [2.599, 6.314, 23.735], [0.202, 4.565, 21.732], [0.163, 9.817, 23.69], [2.074, 10.565, 18.971], [9.499, 9.33, 16.289], [7.851, 9.816, 23.738], [9.188, 4.523, 18.764], [5.45, 4.57, 21.725], [5.251, 1.275, 19.246], [4.257, 5.857, 16.726], [4.832, 8.054, 19.534], [6.702, 4.568, 23.311], [2.605, 9.821, 23.734], [5.409, 9.819, 23.679], [4.041, 9.82, 22.204], [0.119, 6.146, 13.147], [9.293, 9.818, 22.215], [2.604, 2.818, 23.734], [9.265, 10.725, 17.776], [2.921, 4.568, 21.917], [8.47, 5.412, 17.033], [3.086, 9.272, 15.149], [3.969, 9.861, 20.067], [2.926, 8.069, 21.924], [3.588, 4.52, 18.169], [4.041, 2.82, 22.204], [6.705, 1.067, 23.311], [0.16, 2.82, 23.692], [9.293, 2.819, 22.216], [1.455, 4.567, 23.314], [8.484, 1.163, 19.352], [6.65, 2.923, 19.56], [8.174, 8.071, 21.919], [5.404, 6.319, 23.682], [1.455, 8.068, 23.315], [5.452, 8.067, 21.723], [0.204, 8.071, 21.731], [6.03, 5.392, 17.994], [2.924, 1.071, 21.918], [4.006, 2.794, 20.071], [9.204, 7.953, 17.844], [1.459, 1.068, 23.316], [2.542, 6.475, 15.867], [7.323, 7.08, 17.18], [8.949, 2.728, 17.59], [3.632, 0.574, 17.986], [5.397, 2.144, 17.437], [0.157, 6.322, 23.683], [9.392, 2.911, 20.097], [7.847, 6.321, 23.734], [4.038, 6.318, 22.206], [2.215, 8.417, 16.636], [5.409, 2.821, 23.678], [3.844, 7.741, 17.786], [6.827, 10.678, 19.267], [0.036, 1.653, 16.878], [9.352, 6.242, 20.021], [8.177, 1.068, 21.925], [0.203, 1.067, 21.735], [5.452, 1.067, 21.725], [-0.42, 8.113, 19.579], [9.289, 6.321, 22.21], [1.306, 1.859, 18.574], [3.275, 2.653, 16.989], [6.938, 3.513, 16.358], [4.693, 3.709, 13.38], [4.392, 4.161, 15.522], [5.515, 9.025, 14.806], [1.379, 2.587, 15.73], [5.778, 6.838, 15.876], [6.967, 3.219, 13.944], [4.325, 6.233, 20.144], [0.19, 5.534, 15.705], [1.398, 8.593, 18.924], [0.439, 8.047, 15.726], [5.541, 10.443, 11.986], [1.693, 3.916, 19.859], [2.18, 7.363, 13.441], [1.622, 11.069, 14.157]]}, "run_times": ["melt and quench of 2 cells with the learned potential PET-MAD, 64 runs (161 atoms): 1,931 to 5,747 s each on 4 vCPUs (AMD EPYC, Intel Xeon).", "r²SCAN relaxation in VASP, 128 runs (161 atoms): 1,063 to 5,224 s each on 16 vCPUs (AMD EPYC, Intel Xeon).", "HSE06 single point in VASP, 4 runs (161 atoms): 1,303 to 2,457 s each on 16 vCPUs (AMD EPYC, Intel Xeon)."]}